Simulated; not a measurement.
{"formula": "CeRhAl4Si2", "space_group": "P4/mmm", "property": "a calculation that gave no result", "of": {"calculation": "the spins' linear response", "settings": {"transition": "Néel", "functional": "r2SCAN"}}, "method": {"name": "the spins' linear response, for the crystal as relaxed in r²SCAN", "program": "dft"}, "notes": ["The remaining notes are on the crystal's structure and ground state.", "r²SCAN leaves the 4f electron of trivalent Ce at the Fermi level, which can make an insulator a metal. A partly filled 4f shell has several states in r²SCAN, and a calculation can end in one that is up to 0.1 eV per atom above the lowest.", "r²SCAN can give a metal moments that are too large, or that the real one lacks, and can choose the wrong order."], "caution": "The crystal's structure or ground state is in some doubt; see the notes after the results.", "structure": {"cell": {"a": 4.223, "c": 7.99}, "sites": [["Ce", "1a", 0, 0, 0], ["Rh", "1b", 0, 0, 0.5], ["Al", "4i", 0, 0.5, 0.332], ["Si", "2h", 0.5, 0.5, 0.1431]], "relaxed_in": "r²SCAN", "starting_structure": "a calculated one from the Materials Project"}, "ground_state": {"method": "r²SCAN", "program": "dft", "energy_above_hull_meV_per_atom": 0, "magnetic_order": "antiferromagnetic", "kind_of_order_is_decided_in_this_method": false}, "notes_on_the_results": {"notes": ["The calculation in r²SCAN gave no ordering temperature. In this calculation the order doesn't hold, since some of its spins turn over or die, so there are no values.", "The remaining notes are on the crystal's structure and ground state.", "The magnetic order is undecided, since the lowest states are too close to rank with confidence.", "In its magnetic order, a distortion strains the crystal by up to 0.5%, which is averaged out in the structure that is given."]}, "run_times": {"this_calculation": ["r²SCAN single point (16 atoms, 60 k-points, spin-polarised, light settings): 41 s on 4 vCPUs (AMD EPYC)."]}}